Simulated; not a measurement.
{"material": "amorphous Sb₃₅As₂₉S₃₆", "nominal_atomic_percent": {"As": 29.0, "S": 36.0, "Sb": 35.0}, "how_its_cells_were_made": "A learned potential (a NEP) cooled 6 melts of about 100 atoms (starting temperature 1200 K) at 0.7 K/ps, under 0.3 GPa, and another, PET-MAD, annealed them. VASP, in r²SCAN+rVV10 without spin, then relaxed each glass's atoms and volume at 0 K. The melts were cooled under a load, which was chosen to bring six trial glasses near their measured densities. So fast a quench leaves more disorder than a real glass has, and the composition may really crystallise or unmix.", "cell": "Number 1 of 6. One cell's values scatter about the glass's.", "atoms_in_the_cell": {"As": 29, "S": 36, "Sb": 35}, "structure": {"method": "A learned potential's quench, last relaxed in r²SCAN+rVV10 by our DFT code.", "cubic_cell_side_angstrom": 14.006, "positions_angstrom": {"As": [[1.97, 4.18, 7.4], [1.27, 9.71, 3.3], [9.96, 11.76, 9.78], [9.08, 2.67, 14.0], [3.19, 12.7, 13.54], [6.02, 12.42, 10.89], [11.31, 0.7, 12.11], [10.68, 3.1, 12.22], [13.29, 3.13, 9.55], [5.14, 13.98, 4.69], [8.19, 11.55, 11.51], [0.31, 12.22, 12.49], [2.38, 12.6, 11.18], [7.95, 8.91, 11.96], [1.7, 2.72, 9.36], [13.88, 5.18, 10.74], [0.21, 8.25, 11.88], [8.86, 9.67, 6.61], [8.27, 12.68, 4.33], [8.37, 11.78, 7.91], [2.44, 9.07, 12.54], [2.18, 4.65, 0.54], [9.59, 13.32, 6.37], [7.29, 0.94, 3.93], [3.87, 1.92, 5.74], [2.52, 10.28, 10.4], [12.32, 0.59, 1.1], [1.65, 10.86, 0.05], [3.7, 4.24, 2.44]], "S": [[8.21, 9.28, 0.22], [4.78, 1.71, 9.29], [9.62, 3.38, 5.86], [6.77, 12.9, 1.04], [3.86, 5.79, 13.51], [1.68, 6.22, 4.91], [5.42, 3.53, 5.81], [12.15, 7.93, 8.05], [11.09, 4.32, 2.0], [0.96, 6.44, 1.34], [4.65, 9.95, 1.63], [12.88, 11.28, 1.52], [0.61, 1.04, 6.15], [7.34, 4.18, 2.74], [10.22, 5.16, 9.24], [12.87, 4.76, 6.39], [13.53, 13.64, 9.44], [3.56, 2.11, 13.1], [10.95, 6.43, 13.18], [12.41, 7.25, 3.76], [3.46, 6.65, 9.84], [8.27, 1.41, 10.21], [13.78, 2.23, 0.71], [5.82, 8.59, 11.94], [4.34, 12.12, 7.91], [11.19, 10.0, 12.49], [12.44, 1.83, 4.22], [6.29, 4.34, 11.38], [10.09, 12.77, 2.97], [0.94, 11.46, 6.51], [5.36, 6.93, 4.42], [11.91, 10.4, 5.03], [8.46, 8.06, 8.08], [3.15, 8.89, 6.71], [9.05, 7.26, 4.02], [6.76, 9.95, 5.54]], "Sb": [[5.05, 2.37, 1.01], [11.9, 2.5, 6.52], [8.87, 5.17, 1.04], [12.58, 4.29, 13.78], [7.38, 5.53, 4.78], [5.44, 11.29, 13.68], [2.6, 7.43, 2.92], [8.85, 13.11, 13.66], [13.65, 5.14, 3.98], [1.25, 6.44, 8.76], [7.92, 9.3, 3.37], [2.17, 2.45, 3.67], [10.51, 1.9, 2.7], [13.05, 10.46, 10.91], [12.39, 8.34, 13.9], [5.39, 7.9, 6.72], [10.39, 6.5, 7.18], [11.7, 6.81, 10.34], [1.65, 0.25, 8.22], [5.07, 10.29, 9.53], [3.83, 4.18, 11.62], [4.37, 5.22, 7.83], [6.25, 8.13, 1.3], [0.06, 13.15, 2.6], [10.47, 0.43, 9.58], [13.83, 1.19, 11.39], [7.29, 1.28, 12.52], [6.41, 3.54, 9.04], [7.99, 1.59, 6.44], [3.67, 0.22, 2.44], [13.23, 12.98, 5.44], [13.78, 8.69, 5.25], [2.9, 10.8, 5.12], [10.98, 10.42, 2.77], [6.11, 13.71, 8.54]]}}, "density": {"method": "The volume that VASP's r²SCAN+rVV10 gave after the learned potential's quench.", "known_error": "It was about 4% under the measured density in 32 chalcogenide glasses and films.", "g_per_cm3": 4.59}, "thermal_conductivity": {"method": "Calculated by the harmonic theory of Allen and Feldman, in r²SCAN+rVV10 without spin, by our plane-wave PAW DFT code. That relaxed the cell's atoms again at its volume, to 0.003 eV/Å, and found its force constants by perturbation theory, at 300 eV and Γ. They were interpolated to 4×4×4 wavevectors, with the long-ranged forces of the Born charges. A mode's diffusivity sums its couplings to the others by the heat flux, and we gave that sum's delta function a Gaussian's standard deviation of 0.45 meV, which is four spacings of the lower half of the modes. The modes have Bose–Einstein statistics, and the structure is frozen at every temperature. Anharmonicity, the long free paths of sound waves, any electrons' heat and a film's interfaces are left out.", "known_error": "It usually reads low, and it failed its check on changes. For about 35 chalcogenide glasses and films at room temperature, it gave a median of about 0.75 of the measured value, and 0.6 to 1.15 for eight in ten. Most bulk selenides read about 0.7, as did Ge₂Sb₂Te₅, the best-measured film, while one laboratory's films and two Te-rich glasses mostly read high. It followed the changes among bulk Ge–Ga–Se glasses, but among like tellurides it did worse than assuming none. Other temperatures are unchecked, and many such glasses soften or crystallise below 600 K.", "at_300_k_w_per_m_k": 0.156, "along_x_y_and_z_at_300_k_w_per_m_k": [0.164, 0.159, 0.145], "by_temperature_w_per_m_k": {"100 K": 0.135, "150 K": 0.146, "200 K": 0.152, "250 K": 0.154, "300 K": 0.156, "400 K": 0.158, "500 K": 0.159, "600 K": 0.159}}, "dielectric_response": {"method": "Perturbation theory in r²SCAN+rVV10 by our DFT code, on one shifted k-point, with the ions' part from the harmonic modes at Γ. One soft mode can dominate that part in a cell.", "known_error": "These weren't checked against measurements, and defect levels in a quenched cell's gap can inflate them. In 99 chalcogenide cells the electronic constant was a median 6% above that of a method in VASP, and the static one 9%. In this cell, the program warned that the k-points may be too few for this response.", "electronic_dielectric_constant": 11.5, "static_dielectric_constant": 21.2, "mean_born_charges_e": {"As": -0.13, "S": -2.3, "Sb": 2.47}}, "run_times": ["r²SCAN+rVV10 relaxation, perturbation theory with a field and Allen–Feldman sums in our DFT code (100 atoms): 923 s on 16 vCPUs (AMD EPYC)."]}